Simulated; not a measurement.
{"formula": "AgMo2SbO8", "space_group": "I-4", "property": "Bader charges", "method": {"name": "r²SCAN, with Bader's analysis of the density", "program": "our DFT code", "known_error": "In our tests on over 100 crystals, our DFT code's and VASP's mean charges of an element differed by 0.01 e in the median, and by about 0.3 e at most, in perchlorates, where our DFT code's match a calculation with all the electrons."}, "notes": ["A Bader charge is not an oxidation state: in a salt it's usually smaller, and in an alloy it also counts how the atoms share the space.", "Our own script averages the atoms' charges, and gives any maximum of the density on a bond between two like atoms of a non-metal or metalloid to those atoms.", "The values leave out spin–orbit coupling.", "The remaining notes are on the crystal's structure and ground state.", "r²SCAN puts Cu's and Ag's filled d levels too high, so such a compound's gap is typically 0.8 to 1.5 eV too narrow, and can close."], "values": {"mean_charges_e": {"Ag": 0.82, "Mo": 2.72, "Sb": 2.16, "O": -1.05}, "mean_basin_volumes_Å3": {"Ag": 16.3, "Mo": 9.8, "Sb": 14.8, "O": 13.1}}, "structure": {"cell": {"a": 5.225, "c": 11.365}, "sites": [["Ag", "2a", 0, 0, 0], ["Mo", "2b", 0, 0, 0.5], ["Mo", "2c", 0, 0.5, 0.25], ["Sb", "2d", 0, 0.5, 0.75], ["O", "8g", 0.1454, 0.2414, 0.5887], ["O", "8g", 0.1626, 0.7421, 0.1685]], "relaxed_in": "r²SCAN", "starting_structure": "a calculated one from the Open Quantum Materials Database"}, "ground_state": {"method": "r²SCAN", "program": "our DFT code", "energy_above_hull_meV_per_atom": 71, "magnetic_order": "none"}, "run_times": {"this_property": ["Our DFT code, r²SCAN single point with Bader charges (12 atoms, 245 k-points): 18 s on 4 vCPUs (AMD EPYC)."]}}